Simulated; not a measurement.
{"formula": "Ba5In2Ga", "space_group": "Pbam", "property": "electric field gradients and quadrupole couplings", "method": {"name": "r²SCAN", "program": "dft", "known_error": "These runs use the DFT code's usual PAW data, as the ground state did."}, "notes": ["The gradients are for atoms at rest. Vzz is the tensor's principal value of largest size. A coupling is the size of eQVzz/h, for the isotope's tabulated quadrupole moment Q (Stone, IAEA, INDC(NDS)-0833, 2021). A site's number counts its element's sites in the structure's order.", "Spin–orbit coupling is left out, which can move the gradients at and beside In. In our tests it moved some heavy elements' by next to nothing, and Bi's in Bi₂Se₃ by over half."], "caution": "Some of these results are doubtful; see the notes after them.", "values": {"sites": {"Ba1": {"Vzz_1e21_V_per_m2": -8.55, "asymmetry": 0.58, "isotope": "137Ba", "quadrupole_coupling_size_MHz": 48.8, "highest_NQR_line_MHz": 25.7}, "Ba2": {"Vzz_1e21_V_per_m2": 8.42, "asymmetry": 0.43, "isotope": "137Ba", "quadrupole_coupling_size_MHz": 48.1, "highest_NQR_line_MHz": 24.8}, "Ba3": {"Vzz_1e21_V_per_m2": -3.07, "asymmetry": 0.28, "isotope": "137Ba", "quadrupole_coupling_size_MHz": 17.5, "highest_NQR_line_MHz": 8.88}, "In": {"Vzz_1e21_V_per_m2": -10.3, "asymmetry": 0.11, "isotope": "115In", "quadrupole_coupling_size_MHz": 192, "highest_NQR_line_MHz": 32.0}, "Ga": {"Vzz_1e21_V_per_m2": 4.02, "asymmetry": 0.64, "Vzz_axis": "at 35° to its shortest bond (to Ba)", "isotope": "69Ga", "quadrupole_coupling_size_MHz": 16.6, "highest_NQR_line_MHz": 8.86}}}, "structure": {"cell": {"a": 7.719, "b": 14.384, "c": 6.028}, "sites": [["Ba", "2a", 0, 0, 0], ["Ba", "4g", 0.1574, 0.2878, 0], ["Ba", "4h", 0.1529, 0.6043, 0.5], ["In", "4h", 0.1169, 0.8659, 0.5], ["Ga", "2c", 0, 0.5, 0]], "relaxed_in": "r²SCAN", "starting_structure": "a calculated one from the Alexandria database"}, "ground_state": {"method": "r²SCAN", "program": "dft", "energy_above_hull_meV_per_atom": 69, "magnetic_order": "antiferromagnetic", "kind_of_order_is_decided_in_this_method": false}, "notes_on_the_results": {"notes": ["By Löwdin's projections in the DFT code, Ga's p orbital along the axis of Vzz holds 0.64 electrons, and the two across it 0.78 each on average. These counts move charge from anions to cations, so they compare only between sites with like neighbours, and to about 0.03 electron. In our tests an imbalance of under 0.2 electron followed the gradient poorly.", "At Ba1, Ba2, Ba3 and In, a coarser mesh of k-points may change the gradient by up to a quarter, or by 0.04 × 10²¹ V/m² where it is small.", "The gradients are those of the magnetic state, whose order, uneven filling of the orbitals or slight distortion can give a site a gradient or an asymmetry that the structure's symmetry forbids. Where it makes a site's atoms differ, the largest is given. Vzz runs from +7.82 to +8.42 at Ba2, from −3.07 to −2.85 at Ba3 and from −10.3 to −8.7 at In. An NQR line leaves out the hyperfine field of that order, which would split it.", "The remaining notes are on the crystal's structure and ground state.", "The magnetic order is undecided, since the lowest states are too close to rank with confidence. DFT often gives a metal weak moments that the real one lacks, so this one's may not be real.", "In its magnetic order, a distortion shifts atoms by up to 0.04 Å, which is averaged out in the structure that is given."]}, "run_times": {"this_property": ["r²SCAN single point with electric field gradients (32 atoms, 84 k-points, spin-polarised): 4.9 min on 16 vCPUs (Intel Xeon).", "r²SCAN single point with electric field gradients on a coarser k-mesh as a check (32 atoms, 40 k-points, spin-polarised): 3.4 min on 16 vCPUs (Intel Xeon).", "r²SCAN single point (32 atoms, 64 k-points, spin-polarised): 8.1 min on 16 vCPUs (AMD EPYC).", "Together these used 4.4 vCPU-hours."]}}